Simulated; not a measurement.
{"formula": "ScMnNiSi2", "space_group": "I-4m2", "property": "electric field gradients and quadrupole couplings", "method": {"name": "r²SCAN", "program": "our DFT code", "known_error": "In our tests on 74 crystals, none a known magnet or with a U, 83 quadrupole couplings lay typically 10% from the measured ones, but small ones can be far off, and in four salts with nearly degenerate d orbitals Fe's Mössbauer splittings were mostly 1.6 to 3 times too large."}, "notes": ["The gradients are for atoms at rest. Vzz is the tensor's principal value of largest size. A coupling is the size of eQVzz/h, for the isotope's tabulated quadrupole moment Q (Stone, IAEA, INDC(NDS)-0833, 2021).", "The gradient at Ni is less sure than the known error says. In our repeats of gradients over 0.3 × 10²¹ V/m² that passed our other checks, our DFT code's and VASP's sizes differed by over a quarter at 17 of 48 sites of Ni and 12 of 44 of Ir, against 4% of all others.", "The remaining notes are on the crystal's structure and ground state.", "r²SCAN can give a metal moments that are too large, or that the real one lacks, and can choose the wrong order."], "caution": "Some of these results are doubtful; see the notes after them.", "structure": {"cell": {"a": 3.793, "c": 10.13}, "sites": [["Sc", "2a", 0, 0, 0], ["Mn", "2c", 0, 0.5, 0.25], ["Ni", "2d", 0, 0.5, 0.75], ["Si", "4e", 0, 0, 0.3863]], "relaxed_in": "r²SCAN", "starting_structure": "a calculated one from the Open Quantum Materials Database"}, "values": {"sites": {"Sc": {"Vzz_1e21_V_per_m2": 0.27, "asymmetry": 0.03, "Vzz_axis": "at right angles to c", "isotope": "45Sc", "quadrupole_coupling_size_MHz": 1.46, "highest_NQR_line_MHz": 0.312}, "Mn": {"Vzz_1e21_V_per_m2": -0.82, "asymmetry": 0.19, "isotope": "55Mn", "quadrupole_coupling_size_MHz": 6.57, "highest_NQR_line_MHz": 1.96}, "Ni": {"Vzz_1e21_V_per_m2": 2.14, "asymmetry": 0.63, "isotope": "61Ni", "quadrupole_coupling_size_MHz": 8.39, "highest_NQR_line_MHz": 4.46}, "Si": {"Vzz_1e21_V_per_m2": -1.67, "asymmetry": 0.23}}}, "ground_state": {"method": "r²SCAN", "program": "our DFT code", "energy_above_hull_meV_per_atom": 42, "magnetic_order": "antiferromagnetic"}, "notes_on_the_results": {"notes": ["At Mn, Ni and Si, a coarser mesh of k-points may change the gradient by up to a quarter, or by 0.04 × 10²¹ V/m² where it is small.", "The gradients are those of the magnetic state, whose order, uneven filling of the orbitals or slight distortion can give a site a gradient or an asymmetry that the structure's symmetry forbids. Where it makes a site's atoms differ, the largest is given. Vzz runs from +0.16 to +0.27 at Sc. An NQR line leaves out the hyperfine field of that order, which would split it.", "The remaining notes are on the crystal's structure and ground state.", "In its magnetic order, a distortion strains the crystal by up to 0.5%, which is averaged out in the structure that is given."]}, "run_times": {"this_property": ["Our DFT code, r²SCAN single point with electric field gradients, 2 runs (20 atoms, spin-polarised): 53 s (320 k-points) and 1.9 min (720 k-points) on 16 vCPUs (AMD EPYC)."]}}